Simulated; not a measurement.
{"formula": "C12H8ClNO5S", "space_group": "P-1", "property": "Bader charges", "method": {"name": "r²SCAN+rVV10, with Bader's analysis of the density", "program": "our DFT code", "known_error": "In our tests on over 100 crystals, our DFT code's and VASP's mean charges of an element differed by 0.01 e in the median, and by about 0.3 e at most, in perchlorates, where our DFT code's match a calculation with all the electrons."}, "notes": ["Sites are numbered by element in the order of the structure's list, and are given only where an element's atoms differ by 0.05 e or more.", "A Bader charge is not an oxidation state: in a salt it's usually smaller, and in an alloy it also counts how the atoms share the space.", "Our own script averages the atoms' charges, and gives any maximum of the density on a bond between two like atoms of a non-metal or metalloid to those atoms.", "The remaining notes are on the crystal's structure and ground state.", "In a crystal of molecules, the gap in r²SCAN+rVV10 was typically 35 to 45% narrower than by G₀W₀ in our tests."], "structure": {"cell": {"a": 7.507, "b": 8.461, "c": 10.583, "alpha": 67.7, "beta": 90.09, "gamma": 88.26}, "sites": [["C", "2i", -0.0042, 0.0258, 0.1785], ["C", "2i", 0.0305, 0.8076, 0.8313], ["C", "2i", 0.1033, 0.3108, 0.1316], ["C", "2i", 0.1644, 0.9794, 0.148], ["C", "2i", 0.2584, 0.3514, 0.6218], ["C", "2i", 0.2557, 0.2682, 0.5313], ["C", "2i", 0.2715, 0.2594, 0.1048], ["C", "2i", 0.3032, 0.0933, 0.1123], ["C", "2i", 0.4205, 0.3703, 0.677], ["C", "2i", 0.4099, 0.2049, 0.4926], ["C", "2i", 0.4283, 0.7771, 0.4514], ["C", "2i", 0.426, 0.6948, 0.3604], ["H", "2i", 0.0745, 0.4396, 0.1255], ["H", "2i", 0.1119, 0.0627, 0.7938], ["H", "2i", 0.1366, 0.402, 0.6486], ["H", "2i", 0.305, 0.8242, 0.4795], ["H", "2i", 0.3784, 0.3488, 0.0767], ["H", "2i", 0.4051, 0.1433, 0.4198], ["H", "2i", 0.4337, 0.0539, 0.0895], ["H", "2i", 0.4264, 0.4372, 0.746], ["O", "2i", 0.0337, 0.6975, 0.1475], ["O", "2i", 0.2398, 0.6016, 0.8338], ["O", "2i", 0.2593, 0.666, 0.3139], ["O", "2i", 0.314, 0.8667, 0.7457], ["O", "2i", 0.3444, 0.7654, 0.0697], ["N", "2i", 0.2078, 0.7548, 0.8017], ["S", "2i", 0.2005, 0.7693, 0.1575], ["Cl", "2i", 0.0514, 0.2412, 0.4661]], "relaxed_in": "r²SCAN+rVV10", "starting_structure": "a measured one from the Crystallography Open Database"}, "values": {"mean_charges_e": {"C": 0.05, "H": 0.12, "O": -0.99, "N": 0.38, "S": 3.25, "Cl": -0.26}, "charges_of_unlike_sites_e": {"C1": 0.03, "C2": 0.24, "C3": 0.03, "C4": -0.19, "C5": 0.02, "C6": 0.04, "C7": 0.03, "C8": 0.01, "C9": 0.02, "C10": 0.03, "C11": 0.01, "C12": 0.39, "H1": 0.15, "H2": 0.14, "H3": 0.12, "H4": 0.08, "H5": 0.1, "H6": 0.09, "H7": 0.12, "H8": 0.12, "O1": -1.37, "O2": -0.48, "O3": -1.24, "O4": -0.49, "O5": -1.37}, "mean_basin_volumes_Å3": {"C": 10.5, "H": 6.2, "O": 16.9, "N": 7.0, "S": 5.5, "Cl": 31.1}}, "ground_state": {"method": "r²SCAN+rVV10", "program": "our DFT code", "energy_above_hull_meV_per_atom": 400, "magnetic_order": "none"}, "notes_on_the_results": {"notes": ["The basins leave out 2% of the cell, where the density is under 0.001 electrons per bohr³."]}, "run_times": {"this_property": ["Our DFT code, r²SCAN+rVV10 single point with Bader charges (56 atoms, 72 k-points): 24 s on 16 vCPUs (AMD EPYC)."]}}